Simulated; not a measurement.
{"material": "monolayer GaS on Cu₃Au(111)", "family": "contacts to monolayer semiconductors", "design": {"channel": "GaS", "contact": "Cu3Au", "face": null}, "system": "monolayer GaS on Cu₃Au(111)", "channel": "GaS", "contact": "Cu₃Au", "contact_structure": "L1₂", "contact_face": "(111)", "method": "One unstrained sheet on a slab of the contact, relaxed in r²SCAN+rVV10 by our DFT code, with 0.1 eV of Gaussian smearing, from a structure that the learned potential PET-MAD had chosen and relaxed. The free sheet's HSE06 band edges, with spin–orbit shifts from r²SCAN in VASP, are placed by the electrostatic potential at the sheet's innermost atoms. The values are the cells' weighted mean.", "check_against_measurements": {"summary": "Against published spectra of 18 monolayers on clean conductors (such as those of Bruix et al.), hole barriers were 0.20 eV off (root mean square, and 0.64 at worst), and the change from one channel to another 0.13 eV off, while three monolayer transistors' electron barriers (Xing et al. and Liu et al.) were 0.16 to 0.63 eV under the calculated ones. The change from one contact to another is much less sure: in those spectra it was 0.23 eV off, no better than predicting no change (0.20), and in devices, mostly of thicker flakes that were calculated as one sheet, it was 0.34 eV off against 0.42, a gain that rests on one laboratory's series, with only 5 of 14 large calculated changes measured at half their size or more. One more measured contact gave no result, as its relaxation didn't settle. A later comparison, with one spectrum each of MoSSe, WSSe, PtTe₂, phosphorene, arsenene and PbI₂ (such as that of Sakano et al.), was worse: their hole barriers were 0.38 eV off (0.73 for phosphorene), and a change of channel 0.41 eV, against 0.73 for predicting none. Beyond those, only the dichalcogenides of Mo and W, PtSe₂, InSe and GaSe were compared. The other properties, the metallic compounds and most of the other contacts weren't.", "properties": {"electron barrier": {"bar": "missed, with an error of 0.23 eV in a change of contact in spectra, against 0.20 for predicting no change, though it met the bar in devices and, over all the spectra, for a change of channel", "least_change_taken_as_resolved": "0.45 eV"}, "hole barrier": {"bar": "missed, with an error of 0.23 eV in a change of contact in spectra, against 0.20 for predicting no change, though it met the bar in devices and, over all the spectra, for a change of channel", "least_change_taken_as_resolved": "0.45 eV"}}, "failed": {"a barrier's change between two contacts, against spectra": "an error in a change of 0.23 eV, against a bar of 0.40 and 0.20 for predicting no change, though it beat that against devices"}}, "limits": "This is an ideal, clean and static contact to an undoped sheet, unlike a metal that is evaporated straight onto one. The free sheet's edges are moved rigidly, which leaves out the contact's screening of the gap and the mixing of their states. Barriers read from transistors can be far lower. Only pure Fe, Co and Ni have spin, and no charge density wave is looked for, though a contact's free top layer can relax into one. The sheet can shift one thin slab's work function by up to about 0.3 eV.", "definitions": "The electron barrier is the sheet's conduction edge less the Fermi level, and the hole barrier the Fermi level less its valence edge. The spacing is between the two facing planes of atoms. The work of separation parts the two without letting either relax.", "free_sheet": {"structure": "GaSe type", "lattice_A": [3.576, 3.576], "ionisation_energy_eV": 6.808, "electron_affinity_eV": 3.534}, "values": {"electron_barrier_eV": 0.577, "hole_barrier_eV": 2.698, "work_function_of_slab_underside_eV": 4.894, "vacuum_level_change_on_adding_sheet_eV": -0.775, "rigid_work_of_separation_J_per_m2": 0.513, "spacing_between_outer_planes_A": 2.595}, "cells": [{"contact_thickness": "5 planes", "contact_strains": [0.0204, 0.0204], "area_A2": 99.67, "weight": 0.5, "values": {"electron_barrier_eV": 0.574, "hole_barrier_eV": 2.701, "work_function_of_slab_underside_eV": 4.89, "vacuum_level_change_on_adding_sheet_eV": -0.774, "rigid_work_of_separation_J_per_m2": 0.536, "spacing_between_outer_planes_A": 2.57}, "largest_force_eV_per_A": 0.013, "structure_from_learned_potential": {"cell_A": [[10.728, 0.0, 0.0], [-5.364, 9.291, 0.0], [0.0, 0.0, 29.767]], "symbols": ["Ga", "Ga", "S", "S", "Ga", "Ga", "S", "S", "Ga", "Ga", "S", "S", "Ga", "Ga", "S", "S", "Ga", "Ga", "S", "S", "Ga", "Ga", "S", "S", "Ga", "Ga", "S", "S", "Ga", "Ga", "S", "S", "Ga", "Ga", "S", "S", "Au", "Au", "Au", "Au", "Cu", "Cu", "Cu", "Cu", "Cu", "Cu", "Cu", "Cu", "Cu", "Cu", "Cu", "Cu", "Au", "Au", "Au", "Au", "Cu", "Cu", "Cu", "Cu", "Cu", "Cu", "Cu", "Cu", "Cu", "Cu", "Cu", "Cu", "Au", "Au", "Au", "Au", "Cu", "Cu", "Cu", "Cu", "Cu", "Cu", "Cu", "Cu", "Cu", "Cu", "Cu", "Cu", "Au", "Au", "Au", "Au", "Cu", "Cu", "Cu", "Cu", "Cu", "Cu", "Cu", "Cu", "Cu", "Cu", "Cu", "Cu", "Au", "Au", "Au", "Au", "Cu", "Cu", "Cu", "Cu", "Cu", "Cu", "Cu", "Cu", "Cu", "Cu", "Cu", "Cu"], "positions_A": [[5.377, 4.014, 21.626], [5.378, 4.013, 19.158], [5.377, 6.082, 22.693], [5.378, 6.075, 18.006], [3.59, 7.112, 21.62], [3.589, 7.111, 19.152], [3.61, 9.174, 22.708], [3.531, 9.179, 18.042], [1.803, 10.213, 21.686], [1.81, 10.219, 19.246], [1.811, 12.297, 22.712], [1.77, 12.229, 18.037], [8.949, 4.018, 21.58], [8.958, 4.014, 19.09], [8.939, 6.064, 22.704], [8.983, 6.133, 18.041], [7.164, 7.113, 21.617], [7.167, 7.112, 19.149], [7.143, 9.174, 22.707], [7.225, 9.18, 18.041], [5.377, 10.204, 21.582], [5.378, 10.213, 19.094], [5.375, 12.275, 22.65], [5.379, 12.272, 17.942], [12.533, 4.018, 21.583], [12.524, 4.014, 19.094], [12.541, 6.064, 22.707], [12.501, 6.133, 18.045], [10.742, 7.114, 21.684], [10.741, 7.109, 19.246], [10.741, 9.18, 22.767], [10.741, 9.185, 18.2], [8.952, 10.213, 21.687], [8.944, 10.219, 19.247], [8.943, 12.296, 22.712], [8.984, 12.229, 18.041], [5.365, -0.006, 15.561], [2.693, 4.647, 15.505], [0.002, -0.009, 15.504], [-2.69, 4.646, 15.504], [2.711, 9.33, 15.564], [5.365, 4.732, 15.477], [-2.71, 9.33, 15.568], [0.001, 4.713, 15.458], [1.307, 6.915, 15.549], [3.968, 2.315, 15.576], [-4.097, 6.926, 15.458], [-1.396, 2.287, 15.472], [4.096, 6.928, 15.457], [6.76, 2.315, 15.575], [-1.306, 6.915, 15.552], [1.394, 2.29, 15.475], [2.682, 7.742, 13.428], [5.364, 3.097, 13.428], [-2.682, 7.742, 13.428], [0.0, 3.097, 13.428], [5.364, 7.742, 13.42], [8.046, 3.097, 13.42], [0.0, 7.742, 13.42], [2.682, 3.097, 13.42], [4.023, 5.42, 13.42], [6.705, 0.774, 13.42], [-1.341, 5.42, 13.42], [1.341, 0.774, 13.42], [6.705, 5.42, 13.42], [9.387, 0.774, 13.42], [1.341, 5.42, 13.42], [4.023, 0.774, 13.42], [5.364, 6.194, 11.291], [8.046, 1.548, 11.291], [0.0, 6.194, 11.291], [2.682, 1.548, 11.291], [-2.682, 6.194, 11.303], [0.0, 1.548, 11.303], [2.682, 6.194, 11.303], [5.364, 1.548, 11.303], [6.705, 3.871, 11.303], [4.023, 8.516, 11.303], [1.341, 3.871, 11.303], [-1.341, 8.516, 11.303], [-1.341, 3.871, 11.303], [-4.023, 8.516, 11.303], [4.023, 3.871, 11.303], [1.341, 8.516, 11.303], [-2.682, 4.645, 9.203], [0.0, 0.0, 9.203], [2.682, 4.645, 9.203], [5.364, 0.0, 9.203], [0.0, 4.645, 9.157], [-2.682, 9.29, 9.157], [5.364, 4.645, 9.157], [2.682, 9.29, 9.157], [-1.341, 2.323, 9.157], [-4.023, 6.968, 9.157], [4.023, 2.323, 9.157], [1.341, 6.968, 9.157], [1.341, 2.323, 9.157], [-1.341, 6.968, 9.157], [6.705, 2.323, 9.157], [4.023, 6.968, 9.157], [0.0, 3.097, 7.0], [-2.682, 7.742, 7.0], [5.364, 3.097, 7.0], [2.682, 7.742, 7.0], [2.682, 3.097, 7.09], [0.0, 7.742, 7.09], [8.046, 3.097, 7.09], [5.364, 7.742, 7.09], [1.341, 0.774, 7.09], [-1.341, 5.42, 7.09], [6.705, 0.774, 7.09], [4.023, 5.42, 7.09], [4.023, 0.774, 7.09], [1.341, 5.42, 7.09], [9.387, 0.774, 7.09], [6.705, 5.42, 7.09]]}, "structure_after_dft": {"cell_A": [[10.728, 0.0, 0.0], [-5.364, 9.291, 0.0], [0.0, 0.0, 29.767]], "symbols": ["Ga", "Ga", "S", "S", "Ga", "Ga", "S", "S", "Ga", "Ga", "S", "S", "Ga", "Ga", "S", "S", "Ga", "Ga", "S", "S", "Ga", "Ga", "S", "S", "Ga", "Ga", "S", "S", "Ga", "Ga", "S", "S", "Ga", "Ga", "S", "S", "Au", "Au", "Au", "Au", "Cu", "Cu", "Cu", "Cu", "Cu", "Cu", "Cu", "Cu", "Cu", "Cu", "Cu", "Cu", "Au", "Au", "Au", "Au", "Cu", "Cu", "Cu", "Cu", "Cu", "Cu", "Cu", "Cu", "Cu", "Cu", "Cu", "Cu", "Au", "Au", "Au", "Au", "Cu", "Cu", "Cu", "Cu", "Cu", "Cu", "Cu", "Cu", "Cu", "Cu", "Cu", "Cu", "Au", "Au", "Au", "Au", "Cu", "Cu", "Cu", "Cu", "Cu", "Cu", "Cu", "Cu", "Cu", "Cu", "Cu", "Cu", "Au", "Au", "Au", "Au", "Cu", "Cu", "Cu", "Cu", "Cu", "Cu", "Cu", "Cu", "Cu", "Cu", "Cu", "Cu"], "positions_A": [[5.381, 4.019, 21.597], [5.38, 4.017, 19.157], [5.381, 6.085, 22.668], [5.381, 6.084, 18.032], [3.594, 7.119, 21.598], [3.594, 7.12, 19.16], [3.613, 9.182, 22.677], [3.544, 9.183, 18.048], [1.804, 10.216, 21.652], [1.809, 10.221, 19.229], [1.814, 12.298, 22.679], [1.777, 12.238, 18.038], [8.946, 4.025, 21.552], [8.951, 4.022, 19.101], [8.945, 6.068, 22.675], [8.978, 6.129, 18.053], [7.168, 7.119, 21.597], [7.168, 7.12, 19.159], [7.15, 9.182, 22.677], [7.218, 9.183, 18.045], [5.381, 10.204, 21.554], [5.382, 10.211, 19.103], [5.381, 12.28, 22.607], [5.382, 12.278, 17.983], [12.544, 4.025, 21.555], [12.539, 4.021, 19.103], [12.544, 6.069, 22.676], [12.512, 6.128, 18.055], [10.745, 7.12, 21.654], [10.745, 7.114, 19.232], [10.745, 9.184, 22.73], [10.744, 9.185, 18.164], [8.957, 10.216, 21.651], [8.952, 10.221, 19.229], [8.949, 12.297, 22.68], [8.984, 12.237, 18.037], [5.364, -0.001, 15.537], [2.688, 4.65, 15.478], [-0.0, -0.009, 15.477], [-2.688, 4.65, 15.478], [2.704, 9.341, 15.514], [5.364, 4.729, 15.444], [-2.704, 9.34, 15.52], [0.0, 4.709, 15.431], [1.3, 6.923, 15.5], [3.964, 2.314, 15.534], [-4.093, 6.928, 15.431], [-1.39, 2.292, 15.442], [4.093, 6.928, 15.429], [6.764, 2.313, 15.531], [-1.299, 6.922, 15.503], [1.389, 2.293, 15.445], [2.682, 7.742, 13.414], [5.364, 3.097, 13.414], [-2.682, 7.742, 13.414], [0.0, 3.097, 13.414], [5.364, 7.742, 13.394], [8.046, 3.097, 13.394], [0.0, 7.742, 13.394], [2.682, 3.097, 13.394], [4.023, 5.42, 13.394], [6.705, 0.774, 13.394], [-1.341, 5.42, 13.394], [1.341, 0.774, 13.394], [6.705, 5.42, 13.394], [9.387, 0.774, 13.394], [1.341, 5.42, 13.394], [4.023, 0.774, 13.394], [5.364, 6.194, 11.292], [8.046, 1.548, 11.292], [0.0, 6.194, 11.292], [2.682, 1.548, 11.292], [-2.682, 6.194, 11.309], [0.0, 1.548, 11.309], [2.682, 6.194, 11.309], [5.364, 1.548, 11.309], [6.705, 3.871, 11.309], [4.023, 8.516, 11.309], [1.341, 3.871, 11.309], [-1.341, 8.516, 11.309], [-1.341, 3.871, 11.309], [-4.023, 8.516, 11.309], [4.023, 3.871, 11.309], [1.341, 8.516, 11.309], [-2.682, 4.645, 9.226], [0.0, 0.0, 9.226], [2.682, 4.645, 9.226], [5.364, 0.0, 9.226], [0.0, 4.645, 9.186], [-2.682, 9.29, 9.186], [5.364, 4.645, 9.186], [2.682, 9.29, 9.186], [-1.341, 2.323, 9.186], [-4.023, 6.968, 9.186], [4.023, 2.323, 9.186], [1.341, 6.968, 9.186], [1.341, 2.323, 9.186], [-1.341, 6.968, 9.186], [6.705, 2.323, 9.186], [4.023, 6.968, 9.186], [0.0, 3.097, 7.052], [-2.682, 7.742, 7.052], [5.364, 3.097, 7.052], [2.682, 7.742, 7.052], [2.682, 3.097, 7.132], [0.0, 7.742, 7.132], [8.046, 3.097, 7.132], [5.364, 7.742, 7.132], [1.341, 0.774, 7.132], [-1.341, 5.42, 7.132], [6.705, 0.774, 7.132], [4.023, 5.42, 7.132], [4.023, 0.774, 7.132], [1.341, 5.42, 7.132], [9.387, 0.774, 7.132], [6.705, 5.42, 7.132]]}}, {"contact_thickness": "6 planes", "contact_strains": [0.0204, 0.0204], "area_A2": 99.67, "weight": 0.5, "values": {"electron_barrier_eV": 0.58, "hole_barrier_eV": 2.695, "work_function_of_slab_underside_eV": 4.898, "vacuum_level_change_on_adding_sheet_eV": -0.776, "rigid_work_of_separation_J_per_m2": 0.491, "spacing_between_outer_planes_A": 2.621}, "largest_force_eV_per_A": 0.005, "structure_from_learned_potential": {"cell_A": [[10.728, 0.0, 0.0], [-5.364, 9.291, 0.0], [0.0, 0.0, 31.901]], "symbols": ["Ga", "Ga", "S", "S", "Ga", "Ga", "S", "S", "Ga", "Ga", "S", "S", "Ga", "Ga", "S", "S", "Ga", "Ga", "S", "S", "Ga", "Ga", "S", "S", "Ga", "Ga", "S", "S", "Ga", "Ga", "S", "S", "Ga", "Ga", "S", "S", "Au", "Au", "Au", "Au", "Cu", "Cu", "Cu", "Cu", "Cu", "Cu", "Cu", "Cu", "Cu", "Cu", "Cu", "Cu", "Au", "Au", "Au", "Au", "Cu", "Cu", "Cu", "Cu", "Cu", "Cu", "Cu", "Cu", "Cu", "Cu", "Cu", "Cu", "Au", "Au", "Au", "Au", "Cu", "Cu", "Cu", "Cu", "Cu", "Cu", "Cu", "Cu", "Cu", "Cu", "Cu", "Cu", "Au", "Au", "Au", "Au", "Cu", "Cu", "Cu", "Cu", "Cu", "Cu", "Cu", "Cu", "Cu", "Cu", "Cu", "Cu", "Au", "Au", "Au", "Au", "Cu", "Cu", "Cu", "Cu", "Cu", "Cu", "Cu", "Cu", "Cu", "Cu", "Cu", "Cu", "Au", "Au", "Au", "Au", "Cu", "Cu", "Cu", "Cu", "Cu", "Cu", "Cu", "Cu", "Cu", "Cu", "Cu", "Cu"], "positions_A": [[5.376, 4.001, 23.761], [5.378, 4.001, 21.294], [5.376, 6.069, 24.828], [5.377, 6.062, 20.139], [3.589, 7.099, 23.754], [3.589, 7.098, 21.287], [3.609, 9.162, 24.841], [3.53, 9.167, 20.177], [1.802, 10.201, 23.821], [1.809, 10.208, 21.38], [1.81, 12.284, 24.847], [1.77, 12.217, 20.172], [8.948, 4.004, 23.715], [8.957, 4.003, 21.225], [8.938, 6.052, 24.837], [8.983, 6.122, 20.177], [7.163, 7.1, 23.75], [7.166, 7.1, 21.283], [7.142, 9.162, 24.84], [7.226, 9.169, 20.175], [5.376, 10.192, 23.716], [5.377, 10.201, 21.228], [5.375, 12.262, 24.784], [5.378, 12.26, 20.076], [12.531, 4.004, 23.718], [12.523, 4.002, 21.229], [12.54, 6.052, 24.841], [12.499, 6.121, 20.18], [10.741, 7.102, 23.819], [10.74, 7.098, 21.381], [10.74, 9.168, 24.901], [10.74, 9.174, 20.335], [8.951, 10.201, 23.822], [8.944, 10.208, 21.381], [8.942, 12.284, 24.848], [8.983, 12.218, 20.176], [5.365, -0.005, 17.698], [2.694, 4.647, 17.642], [0.002, -0.007, 17.641], [-2.69, 4.647, 17.641], [2.711, 9.33, 17.697], [5.365, 4.733, 17.612], [-2.71, 9.33, 17.7], [0.002, 4.713, 17.59], [1.307, 6.916, 17.68], [3.968, 2.316, 17.712], [-4.096, 6.928, 17.591], [-1.394, 2.289, 17.607], [4.095, 6.93, 17.59], [6.76, 2.316, 17.71], [-1.306, 6.915, 17.682], [1.393, 2.292, 17.61], [2.682, 7.742, 15.56], [5.364, 3.097, 15.56], [-2.682, 7.742, 15.56], [0.0, 3.097, 15.56], [5.364, 7.742, 15.556], [8.046, 3.097, 15.556], [0.0, 7.742, 15.556], [2.682, 3.097, 15.556], [4.023, 5.42, 15.556], [6.705, 0.774, 15.556], [-1.341, 5.42, 15.556], [1.341, 0.774, 15.556], [6.705, 5.42, 15.556], [9.387, 0.774, 15.556], [1.341, 5.42, 15.556], [4.023, 0.774, 15.556], [5.364, 6.194, 13.428], [8.046, 1.548, 13.428], [0.0, 6.194, 13.428], [2.682, 1.548, 13.428], [-2.682, 6.194, 13.432], [0.0, 1.548, 13.432], [2.682, 6.194, 13.432], [5.364, 1.548, 13.432], [6.705, 3.871, 13.432], [4.023, 8.516, 13.432], [1.341, 3.871, 13.432], [-1.341, 8.516, 13.432], [-1.341, 3.871, 13.432], [-4.023, 8.516, 13.432], [4.023, 3.871, 13.432], [1.341, 8.516, 13.432], [-2.682, 4.645, 11.298], [0.0, 0.0, 11.298], [2.682, 4.645, 11.298], [5.364, 0.0, 11.298], [0.0, 4.645, 11.3], [-2.682, 9.29, 11.3], [5.364, 4.645, 11.3], [2.682, 9.29, 11.3], [-1.341, 2.323, 11.3], [-4.023, 6.968, 11.3], [4.023, 2.323, 11.3], [1.341, 6.968, 11.3], [1.341, 2.323, 11.3], [-1.341, 6.968, 11.3], [6.705, 2.323, 11.3], [4.023, 6.968, 11.3], [0.0, 3.097, 9.202], [-2.682, 7.742, 9.202], [5.364, 3.097, 9.202], [2.682, 7.742, 9.202], [2.682, 3.097, 9.158], [0.0, 7.742, 9.158], [8.046, 3.097, 9.158], [5.364, 7.742, 9.158], [1.341, 0.774, 9.158], [-1.341, 5.42, 9.158], [6.705, 0.774, 9.158], [4.023, 5.42, 9.158], [4.023, 0.774, 9.158], [1.341, 5.42, 9.158], [9.387, 0.774, 9.158], [6.705, 5.42, 9.158], [2.682, 1.548, 7.0], [0.0, 6.194, 7.0], [8.046, 1.548, 7.0], [5.364, 6.194, 7.0], [5.364, 1.548, 7.09], [2.682, 6.194, 7.09], [0.0, 1.548, 7.09], [-2.682, 6.194, 7.09], [-1.341, 8.516, 7.09], [1.341, 3.871, 7.09], [4.023, 8.516, 7.09], [6.705, 3.871, 7.09], [1.341, 8.516, 7.09], [4.023, 3.871, 7.09], [-4.023, 8.516, 7.09], [-1.341, 3.871, 7.09]]}, "structure_after_dft": {"cell_A": [[10.728, 0.0, 0.0], [-5.364, 9.291, 0.0], [0.0, 0.0, 31.901]], "symbols": ["Ga", "Ga", "S", "S", "Ga", "Ga", "S", "S", "Ga", "Ga", "S", "S", "Ga", "Ga", "S", "S", "Ga", "Ga", "S", "S", "Ga", "Ga", "S", "S", "Ga", "Ga", "S", "S", "Ga", "Ga", "S", "S", "Ga", "Ga", "S", "S", "Au", "Au", "Au", "Au", "Cu", "Cu", "Cu", "Cu", "Cu", "Cu", "Cu", "Cu", "Cu", "Cu", "Cu", "Cu", "Au", "Au", "Au", "Au", "Cu", "Cu", "Cu", "Cu", "Cu", "Cu", "Cu", "Cu", "Cu", "Cu", "Cu", "Cu", "Au", "Au", "Au", "Au", "Cu", "Cu", "Cu", "Cu", "Cu", "Cu", "Cu", "Cu", "Cu", "Cu", "Cu", "Cu", "Au", "Au", "Au", "Au", "Cu", "Cu", "Cu", "Cu", "Cu", "Cu", "Cu", "Cu", "Cu", "Cu", "Cu", "Cu", "Au", "Au", "Au", "Au", "Cu", "Cu", "Cu", "Cu", "Cu", "Cu", "Cu", "Cu", "Cu", "Cu", "Cu", "Cu", "Au", "Au", "Au", "Au", "Cu", "Cu", "Cu", "Cu", "Cu", "Cu", "Cu", "Cu", "Cu", "Cu", "Cu", "Cu"], "positions_A": [[5.38, 4.008, 23.754], [5.38, 4.003, 21.316], [5.381, 6.072, 24.828], [5.38, 6.072, 20.206], [3.595, 7.106, 23.757], [3.593, 7.107, 21.321], [3.612, 9.172, 24.83], [3.547, 9.168, 20.209], [1.803, 10.204, 23.802], [1.808, 10.209, 21.379], [1.813, 12.284, 24.833], [1.776, 12.229, 20.196], [8.947, 4.012, 23.709], [8.946, 4.009, 21.258], [8.946, 6.056, 24.83], [8.974, 6.114, 20.216], [7.167, 7.106, 23.756], [7.169, 7.108, 21.32], [7.15, 9.172, 24.83], [7.215, 9.168, 20.205], [5.381, 10.193, 23.707], [5.381, 10.196, 21.257], [5.381, 12.267, 24.763], [5.381, 12.266, 20.152], [12.543, 4.012, 23.709], [12.542, 4.008, 21.258], [12.543, 6.056, 24.83], [12.515, 6.113, 20.219], [10.744, 7.108, 23.806], [10.744, 7.101, 21.385], [10.744, 9.172, 24.882], [10.744, 9.171, 20.316], [8.957, 10.204, 23.802], [8.952, 10.209, 21.377], [8.948, 12.284, 24.834], [8.984, 12.229, 20.194], [5.364, 0.0, 17.655], [2.688, 4.65, 17.602], [-0.0, -0.008, 17.6], [-2.688, 4.65, 17.601], [2.7, 9.345, 17.617], [5.364, 4.726, 17.552], [-2.701, 9.344, 17.623], [0.0, 4.712, 17.542], [1.294, 6.924, 17.602], [3.963, 2.311, 17.641], [-4.091, 6.93, 17.539], [-1.392, 2.29, 17.553], [4.091, 6.93, 17.537], [6.766, 2.31, 17.638], [-1.294, 6.923, 17.604], [1.391, 2.291, 17.555], [2.682, 7.742, 15.522], [5.364, 3.097, 15.522], [-2.682, 7.742, 15.522], [0.0, 3.097, 15.522], [5.364, 7.742, 15.508], [8.046, 3.097, 15.508], [0.0, 7.742, 15.508], [2.682, 3.097, 15.508], [4.023, 5.42, 15.508], [6.705, 0.774, 15.508], [-1.341, 5.42, 15.508], [1.341, 0.774, 15.508], [6.705, 5.42, 15.508], [9.387, 0.774, 15.508], [1.341, 5.42, 15.508], [4.023, 0.774, 15.508], [5.364, 6.194, 13.409], [8.046, 1.548, 13.409], [0.0, 6.194, 13.409], [2.682, 1.548, 13.409], [-2.682, 6.194, 13.414], [0.0, 1.548, 13.414], [2.682, 6.194, 13.414], [5.364, 1.548, 13.414], [6.705, 3.871, 13.414], [4.023, 8.516, 13.414], [1.341, 3.871, 13.414], [-1.341, 8.516, 13.414], [-1.341, 3.871, 13.414], [-4.023, 8.516, 13.414], [4.023, 3.871, 13.414], [1.341, 8.516, 13.414], [-2.682, 4.645, 11.303], [0.0, 0.0, 11.303], [2.682, 4.645, 11.303], [5.364, 0.0, 11.303], [0.0, 4.645, 11.308], [-2.682, 9.29, 11.308], [5.364, 4.645, 11.308], [2.682, 9.29, 11.308], [-1.341, 2.323, 11.308], [-4.023, 6.968, 11.308], [4.023, 2.323, 11.308], [1.341, 6.968, 11.308], [1.341, 2.323, 11.308], [-1.341, 6.968, 11.308], [6.705, 2.323, 11.308], [4.023, 6.968, 11.308], [0.0, 3.097, 9.229], [-2.682, 7.742, 9.229], [5.364, 3.097, 9.229], [2.682, 7.742, 9.229], [2.682, 3.097, 9.191], [0.0, 7.742, 9.191], [8.046, 3.097, 9.191], [5.364, 7.742, 9.191], [1.341, 0.774, 9.191], [-1.341, 5.42, 9.191], [6.705, 0.774, 9.191], [4.023, 5.42, 9.191], [4.023, 0.774, 9.191], [1.341, 5.42, 9.191], [9.387, 0.774, 9.191], [6.705, 5.42, 9.191], [2.682, 1.548, 7.046], [0.0, 6.194, 7.046], [8.046, 1.548, 7.046], [5.364, 6.194, 7.046], [5.364, 1.548, 7.138], [2.682, 6.194, 7.138], [0.0, 1.548, 7.138], [-2.682, 6.194, 7.138], [-1.341, 8.516, 7.138], [1.341, 3.871, 7.138], [4.023, 8.516, 7.138], [6.705, 3.871, 7.138], [1.341, 8.516, 7.138], [4.023, 3.871, 7.138], [-4.023, 8.516, 7.138], [-1.341, 3.871, 7.138]]}}], "run_times": ["starting structure from the learned potential PET-MAD, 2 runs (116 to 132 atoms): 89 to 98 s each on 16 vCPUs (AMD EPYC).", "r²SCAN+rVV10 relaxation in our DFT code, 2 runs (116 to 132 atoms): 624 to 907 s each on 60 vCPUs (AMD EPYC, Intel Xeon).", "r²SCAN+rVV10 single point in our DFT code, 2 runs (116 to 132 atoms): 367 to 458 s each on 60 vCPUs (AMD EPYC, Intel Xeon).", "r²SCAN+rVV10 single points on the whole and its two parts in our DFT code, 2 runs (116 to 132 atoms): 473 to 809 s each on 60 vCPUs (AMD EPYC)."]}